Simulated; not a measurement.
{"formula": "La2TiPd3Sb4", "space_group": "P-4m2", "property": "magnetic moments under pressure", "method": {"name": "r²SCAN, from cells of slightly less and more volume with the shape and atoms relaxed, at 0 K", "program": "dft", "known_error": "In our tests of r²SCAN on three strongly magnetic metals, the net moment's fall with pressure was within 12% of the measured one in two of them, but three times too small in YFe₂, and in 29 crystals whose d ln m/d ln V was 1 or more, another meta-GGA found no magnetic order in half, and typically differed by a factor of two in the rest."}, "notes": ["The values leave out spin–orbit coupling.", "The remaining notes are on the crystal's structure and ground state.", "r²SCAN can give a metal moments that are too large, or that the real one lacks, and can choose the wrong order."], "values": {"log_moment_slope_with_log_volume": 0.25, "hydrostatic_bulk_modulus_GPa": 94.0}, "structure": {"cell": {"a": 4.553, "c": 11.292}, "sites": [["La", "2g", 0, 0.5, 0.2548], ["Ti", "1a", 0, 0, 0], ["Pd", "1b", 0.5, 0.5, 0], ["Pd", "2g", 0, 0.5, 0.6297], ["Sb", "1c", 0.5, 0.5, 0.5], ["Sb", "1d", 0, 0, 0.5], ["Sb", "2g", 0, 0.5, 0.8622]], "relaxed_in": "r²SCAN", "starting_structure": "a calculated one from the Alexandria database"}, "ground_state": {"method": "r²SCAN", "program": "dft", "energy_above_hull_meV_per_atom": 99, "magnetic_order": "ferromagnetic"}, "notes_on_the_results": {"notes": ["With 2% less and more volume (steps of 0.02 in ln V), and the shape and atoms relaxed, in the same magnetic order, the pressure changes by +1.97 and −1.79 GPa, which is a bulk modulus of 94.0 GPa. Each 1% of volume changes a by 0.42% and c by 0.16%.", "The integral of the spin density's size, which is 0.22 μB per atom, changes by −0.55% when squeezed and by +0.46% when stretched, so d ln m/d ln V is 0.25. The net moment changes by +0.014 and −0.019 μB per formula unit."]}, "run_times": {"this_property": ["r²SCAN relaxation in a fixed cell, 7 runs (10 atoms, 384 k-points, spin-polarised): from 35 s (1 step) to 3.4 min (3 steps) on 16 vCPUs (Intel Xeon), summing to 8.5 min."]}}